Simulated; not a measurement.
{"material": "amorphous Hf₀.₈Ba₀.₂O₁.₈ on 4H-SiC", "family": "amorphous insulators on GaN and silicon carbide", "design": {"channel": "4H-SiC", "host": "Hf", "guest": "Ba", "share": 0.2, "nitrogen": 0}, "what": "one cell of amorphous Hf₀.₈Ba₀.₂O₁.₈", "formula": "Ba7Hf28O63", "method": "Quenched from the melt with the learned potential PET-MAD, which also gave the vibrations, and relaxed with its cell in r²SCAN (our DFT code). The gap with vibrations is from one snapshot, so its difference from the gap at rest is noisy. A gap is at Γ. It passes over one filled level for every 20 anions, and up to as many empty ones that are spread over fewer than ten atoms. The optical permittivity is from r²SCAN in VASP.", "check_against_measurements": {"summary": "Barriers for holes were compared with 18 photoemission values from three groups, mostly of simple oxides on GaN. A change of insulator within one group's values was 0.63 eV off, against 1.03 eV for predicting no change, but among the metal oxides alone it was hardly better than predicting no change. Barriers for electrons failed the same check (1.6 eV off, no better than no change), and oxynitrides, the interface's own dipole and the other properties are unchecked.", "properties": {"barrier for holes": {"bar": "missed, with an error in a change of 0.63 eV, where 0.5 was allowed and predicting no change gives 1.03", "least_change_taken_as_resolved": "0.65 eV"}}, "failed": {"barrier for electrons": "an error in a change of 1.63 eV, against a bar of 0.50 and 1.60 for predicting no change"}}, "known_limit": "Against 12 measured cases on GaN and SiC, ten of this method's conduction edges were within about 0.8 eV, as often high as low. MgO's was about 3 eV too low, and that of an oxide of Al and Ti 1.5 eV too high. So a change in the barrier for electrons between insulators was no better than predicting none.", "caveats": ["By our own rule, a cell is partly crystallised if its cations' strongest Bragg peak is over half a perfect crystal's. Glassy ones have 0.15 to 0.4 of it, and some lie between.", "The hybrid's gaps of these glasses can miss those of real films by about 2 eV either way. Silica's is 9.9 eV against a measured 8.9 (Afanas'ev and Stesmans, 2000), and MgO's barriers on GaN are 2.3 eV for holes and 0.1 for electrons, against a measured 1.2 and 2.8 (Supardan and colleagues, 2019)."], "quench_ps": 13.8, "partly_crystallised": false, "density_g_cm3": 7.869, "optical_permittivity_zz": 3.735, "gap_ev": {"r2scan": 4.612, "hse06": 5.602, "dielectric_dependent_pbe0": 6.509, "dielectric_dependent_pbe0_with_vibrations": 6.233}, "cations": {"Ba": {"anions_around": 6.0, "median_bond_angstrom": 2.742}, "Hf": {"anions_around": 6.071, "median_bond_angstrom": 2.095}}, "largest_force_left_ev_angstrom": 0.03, "structure_from_learned_potential": {"lattice_angstrom": [[11.391, 0.0, 0.0], [0.0, 11.391, 0.0], [0.0, 0.0, 11.391]], "sites_fractional": [["O", 0.6024, 0.6014, 0.0575], ["Hf", 0.4838, 0.1119, 0.6868], ["O", 0.0202, 0.1327, 0.3012], ["O", 0.8191, 0.2326, 0.4305], ["Hf", 0.5913, 0.5715, 0.2364], ["Hf", 0.9599, 0.0025, 0.8674], ["O", 0.6704, 0.8221, 0.6164], ["Hf", 0.321, 0.5943, 0.6122], ["O", 0.5347, 0.019, 0.8431], ["O", 0.4216, 0.3244, 0.9723], ["Hf", 0.8291, 0.8645, 0.5501], ["O", 0.4874, 0.7686, 0.9516], ["O", 0.9016, 0.7198, 0.4734], ["O", 0.0772, 0.7199, 0.1654], ["O", 0.273, 0.129, 0.3558], ["Hf", 0.4127, 0.3706, 0.1419], ["Hf", 0.1038, 0.1116, 0.4587], ["Hf", 0.8695, 0.6825, 0.863], ["O", 0.4454, 0.1989, 0.159], ["Hf", 0.3208, 0.0663, 0.1794], ["O", 0.949, 0.0062, 0.4833], ["O", 0.4825, 0.672, 0.6772], ["Hf", 0.6026, 0.921, 0.2804], ["Ba", 0.8834, 0.3354, 0.9822], ["O", 0.3168, 0.1968, 0.767], ["O", 0.7781, 0.9735, 0.9188], ["O", 0.9473, 0.1751, 0.8063], ["O", 0.6304, 0.9391, 0.0948], ["O", 0.7821, 0.5302, 0.834], ["Hf", 0.4185, 0.6118, 0.9748], ["O", 0.9959, 0.813, 0.8522], ["O", 0.419, 0.446, 0.6356], ["Ba", 0.2739, 0.7269, 0.2693], ["O", 0.8873, 0.968, 0.203], ["O", 0.397, 0.9649, 0.639], ["O", 0.265, 0.3802, 0.2248], ["O", 0.0869, 0.9317, 0.9993], ["O", 0.703, 0.5395, 0.6046], ["O", 0.6895, 0.7521, 0.8391], ["Hf", 0.5238, 0.7509, 0.5235], ["Hf", 0.1301, 0.4987, 0.8211], ["Hf", 0.8466, 0.3608, 0.3076], ["Ba", 0.3887, 0.3417, 0.4328], ["O", 0.4524, 0.1512, 0.5171], ["O", 0.9345, 0.4509, 0.4573], ["O", 0.3428, 0.7353, 0.5062], ["Hf", 0.6502, 0.7721, 0.0288], ["O", 0.4231, 0.9537, 0.2711], ["Hf", 0.3728, 0.0059, 0.4616], ["Hf", 0.1266, 0.2082, 0.769], ["O", 0.1201, 0.03, 0.7815], ["O", 0.374, 0.0452, 0.014], ["O", 0.5142, 0.5101, 0.8519], ["O", 0.1661, 0.1618, 0.1219], ["O", 0.6798, 0.0745, 0.2606], ["O", 0.9963, 0.4937, 0.6761], ["O", 0.1355, 0.2962, 0.4117], ["Hf", 0.6843, 0.9363, 0.7722], ["Ba", 0.7981, 0.2353, 0.6529], ["O", 0.753, 0.5043, 0.2674], ["O", 0.5382, 0.6382, 0.3932], ["O", 0.6667, 0.1894, 0.0057], ["Ba", 0.879, 0.7154, 0.2504], ["O", 0.404, 0.5619, 0.1433], ["O", 0.1912, 0.9434, 0.2126], ["O", 0.8562, 0.9544, 0.7063], ["O", 0.877, 0.7168, 0.6849], ["Ba", 0.1022, 0.8306, 0.6416], ["Hf", 0.391, 0.3678, 0.7924], ["O", 0.8263, 0.7359, 0.0256], ["O", 0.0207, 0.595, 0.9265], ["O", 0.989, 0.391, 0.2063], ["O", 0.2148, 0.5183, 0.4896], ["O", 0.2009, 0.9765, 0.5043], ["Hf", 0.6312, 0.5944, 0.7582], ["O", 0.2028, 0.3856, 0.6932], ["Hf", 0.5011, 0.1625, 0.9651], ["O", 0.7532, 0.916, 0.3984], ["Hf", 0.0493, 0.0212, 0.1449], ["O", 0.2621, 0.7149, 0.9857], ["O", 0.2949, 0.4978, 0.8866], ["O", 0.6442, 0.7556, 0.2186], ["O", 0.9331, 0.1009, 0.0221], ["O", 0.5317, 0.407, 0.2618], ["Hf", 0.8688, 0.5766, 0.5773], ["Hf", 0.0934, 0.4056, 0.545], ["Hf", 0.8398, 0.077, 0.3451], ["Hf", 0.7613, 0.0693, 0.0868], ["O", 0.0673, 0.22, 0.6006], ["Ba", 0.3262, 0.9063, 0.8566], ["O", 0.5236, 0.9047, 0.4456], ["O", 0.1999, 0.6447, 0.7223], ["O", 0.653, 0.0688, 0.6563], ["O", 0.5338, 0.253, 0.7911], ["Hf", 0.122, 0.2872, 0.2374], ["O", 0.8236, 0.2232, 0.197], ["Hf", 0.096, 0.7501, 0.0017], ["O", 0.0937, 0.3397, 0.8893]]}, "structure_after_r2scan": {"lattice_angstrom": [[11.183, 0.241, -0.244], [0.241, 11.068, -0.193], [-0.244, -0.193, 11.891]], "sites_fractional": [["O", 0.6108, 0.5848, 0.0662], ["Hf", 0.4862, 0.117, 0.6884], ["O", 0.0236, 0.1215, 0.3165], ["O", 0.8486, 0.2156, 0.4468], ["Hf", 0.5974, 0.5756, 0.2393], ["Hf", 0.9587, 0.0029, 0.8812], ["O", 0.653, 0.8317, 0.6095], ["Hf", 0.3202, 0.6173, 0.612], ["O", 0.531, 0.0181, 0.8338], ["O", 0.4301, 0.3429, 0.9742], ["Hf", 0.8109, 0.86, 0.5464], ["O", 0.4966, 0.7541, 0.9483], ["O", 0.8686, 0.7038, 0.4708], ["O", 0.0815, 0.697, 0.1566], ["O", 0.3034, 0.1294, 0.317], ["Hf", 0.4205, 0.3638, 0.1503], ["Hf", 0.0375, 0.1274, 0.486], ["Hf", 0.8721, 0.6818, 0.8416], ["O", 0.4304, 0.1822, 0.1321], ["Hf", 0.3181, 0.036, 0.1565], ["O", 0.927, 0.9846, 0.4863], ["O", 0.4742, 0.7098, 0.669], ["Hf", 0.5903, 0.9032, 0.2616], ["Ba", 0.9481, 0.3356, 0.0186], ["O", 0.3474, 0.1938, 0.803], ["O", 0.7801, 0.9758, 0.917], ["O", 0.9608, 0.1841, 0.8354], ["O", 0.6432, 0.9235, 0.0874], ["O", 0.7929, 0.534, 0.7655], ["Hf", 0.4301, 0.6008, 0.9823], ["O", 0.9981, 0.8112, 0.85], ["O", 0.4435, 0.4823, 0.6517], ["Ba", 0.2834, 0.7234, 0.265], ["O", 0.8796, 0.9587, 0.213], ["O", 0.4148, 0.9584, 0.611], ["O", 0.2851, 0.3773, 0.25], ["O", 0.0681, 0.929, 0.0131], ["O", 0.6803, 0.5321, 0.5764], ["O", 0.6887, 0.7497, 0.8271], ["Hf", 0.4951, 0.8013, 0.5171], ["Hf", 0.1416, 0.5073, 0.8124], ["Hf", 0.8611, 0.3524, 0.3244], ["Ba", 0.444, 0.3784, 0.4506], ["O", 0.4091, 0.1858, 0.5431], ["O", 0.9385, 0.4424, 0.4752], ["O", 0.3194, 0.7489, 0.5014], ["Hf", 0.6632, 0.7533, 0.0238], ["O", 0.4272, 0.8959, 0.1893], ["Hf", 0.3412, 0.0462, 0.4639], ["Hf", 0.1325, 0.2056, 0.7806], ["O", 0.1265, 0.0247, 0.7922], ["O", 0.3419, 0.0322, 0.9906], ["O", 0.5356, 0.5138, 0.8525], ["O", 0.151, 0.1626, 0.1308], ["O", 0.6552, 0.0686, 0.252], ["O", 0.0154, 0.509, 0.6764], ["O", 0.1479, 0.2699, 0.4456], ["Hf", 0.6888, 0.9345, 0.7728], ["Ba", 0.7901, 0.2472, 0.6844], ["O", 0.7631, 0.5, 0.2803], ["O", 0.5285, 0.6807, 0.3747], ["O", 0.6357, 0.1782, 0.0032], ["Ba", 0.8953, 0.7035, 0.2576], ["O", 0.4127, 0.5564, 0.1469], ["O", 0.1852, 0.9346, 0.2122], ["O", 0.857, 0.9612, 0.7112], ["O", 0.8758, 0.7291, 0.6728], ["Ba", 0.0866, 0.8492, 0.644], ["Hf", 0.4106, 0.3797, 0.7923], ["O", 0.8379, 0.7141, 0.0074], ["O", 0.0257, 0.5889, 0.9167], ["O", 0.0096, 0.3706, 0.244], ["O", 0.2288, 0.5094, 0.501], ["O", 0.1772, 0.0179, 0.5158], ["Hf", 0.6087, 0.5908, 0.7266], ["O", 0.2258, 0.3755, 0.699], ["Hf", 0.4627, 0.1555, 0.9598], ["O", 0.7245, 0.9139, 0.3987], ["Hf", 0.036, 0.0243, 0.1592], ["O", 0.2665, 0.7154, 0.9935], ["O", 0.3098, 0.5171, 0.8724], ["O", 0.6701, 0.7436, 0.2074], ["O", 0.9174, 0.1055, 0.0376], ["O", 0.5472, 0.3992, 0.2629], ["Hf", 0.8541, 0.5693, 0.5844], ["Hf", 0.1069, 0.4047, 0.5581], ["Hf", 0.8142, 0.0642, 0.341], ["Hf", 0.744, 0.073, 0.0869], ["O", 0.0427, 0.2361, 0.6306], ["Ba", 0.3385, 0.8761, 0.8362], ["O", 0.4731, 0.934, 0.4019], ["O", 0.2034, 0.6634, 0.7223], ["O", 0.6526, 0.0693, 0.6564], ["O", 0.5539, 0.2779, 0.7429], ["Hf", 0.1598, 0.2626, 0.275], ["O", 0.8114, 0.2134, 0.2204], ["Hf", 0.0949, 0.7442, 0.0052], ["O", 0.1213, 0.3483, 0.8895]]}, "run_times": ["r²SCAN and HSE06 on the channel's crystal in our DFT code (8 atoms): 8 s on 16 vCPUs (Intel Xeon).", "melt, quench and vibrations of the glass with PET-MAD, 6 runs (98 atoms): 853 to 956 s each on 4 vCPUs (Intel Xeon).", "r²SCAN relaxation of the glass in our DFT code, 6 runs (98 atoms): 169 to 1,075 s each on 16 vCPUs (AMD EPYC, Intel Xeon).", "levels of the glass in our DFT code, once with HSE06 and twice with dielectric-dependent PBE0, 6 runs (98 atoms): 490 to 875 s each on 16 vCPUs (AMD EPYC, Intel Xeon).", "melt and quench of the insulator on the channel with PET-MAD, 10 runs (278 atoms): 714 to 2,203 s each on 16 vCPUs (AMD EPYC, Intel Xeon).", "r²SCAN relaxation of the stack in our DFT code, 10 runs (374 atoms): 234 to 487 s each on 16 vCPUs (AMD EPYC, Intel Xeon)."]}